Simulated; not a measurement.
{"formula": "Cu5Au4", "space_group": "I4/mmm", "property": "electric field gradients and quadrupole couplings", "method": {"name": "r²SCAN", "program": "dft", "known_error": "These runs use's own PAW data, which differ from the ground state's."}, "notes": ["The gradients are for atoms at rest. Vzz is the tensor's principal value of largest size. A coupling is the size of eQVzz/h, for the isotope's tabulated quadrupole moment Q (Stone, IAEA, INDC(NDS)-0833, 2021). A site's number counts its element's sites in the structure's order.", "Spin–orbit coupling is left out, which can move the gradients at and beside Au. In our tests it moved some heavy elements' by next to nothing, and Bi's in Bi₂Se₃ by over half."], "caution": "Some of these results are doubtful; see the notes after them.", "values": {"sites": {"Cu1": {"Vzz_1e21_V_per_m2": 2.27, "asymmetry": 0.0, "isotope": "63Cu", "quadrupole_coupling_size_MHz": 12.1, "highest_NQR_line_MHz": 6.04}, "Cu2": {"Vzz_1e21_V_per_m2": 1.27, "asymmetry": 0.04, "isotope": "63Cu", "quadrupole_coupling_size_MHz": 6.78, "highest_NQR_line_MHz": 3.39}, "Au": {"Vzz_1e21_V_per_m2": 2.22, "asymmetry": 0.02, "Vzz_axis": "at right angles to c (towards a neighbouring Cu)", "isotope": "197Au", "quadrupole_coupling_size_MHz": 29.4, "highest_NQR_line_MHz": 14.7}}}, "structure": {"cell": {"a": 8.149, "c": 3.865}, "sites": [["Cu", "2a", 0, 0, 0], ["Cu", "8h", 0.339, 0.339, 0], ["Au", "8i", 0.316, 0, 0]], "relaxed_in": "r²SCAN", "starting_structure": "a calculated one from the Alexandria database"}, "ground_state": {"method": "r²SCAN", "program": "dft", "energy_above_hull_meV_per_atom": 9, "magnetic_order": "none"}, "notes_on_the_results": {"notes": ["Among the atoms of Au, Vzz lies along 2 different directions.", "By Löwdin's projections in the DFT code, Au's d orbitals hold 9.76 electrons, and dxy + dx²−y² − (dxz + dyz)/2 − dz² is −0.01, with z along the axis of Vzz. These counts move charge from anions to cations, so they compare only between sites with like neighbours, and to about 0.03 electron. A positive imbalance makes Vzz more positive, but uneven p orbitals, which aren't counted, often outweigh it.", "The gradient at Au is less sure than the known error says. Those of linear gold(I) were 11 to 38% too small, and those of square-planar gold(III) up to 1.9 mm/s off, most of all where the measured one is near zero.", "At Cu1 and Cu2, a coarser mesh of k-points may change the gradient by up to a quarter, or by 0.04 × 10²¹ V/m² where it is small."]}, "run_times": {"this_property": ["r²SCAN single point with electric field gradients (9 atoms, 3,000 k-points): 47 s on 4 vCPUs (Intel Xeon).", "r²SCAN single point with electric field gradients on a coarser k-mesh as a check (9 atoms, 1,536 k-points): 23 s on 4 vCPUs (Intel Xeon).", "r²SCAN single point (9 atoms, 648 k-points): 28 s on 4 vCPUs (AMD EPYC).", "Together these used 6.5 vCPU-minutes."]}}